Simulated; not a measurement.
{"formula": "ZnSe", "space_group": "F-43m", "property": "point defect", "of": {"defect": "interstitial Zn"}, "method": {"name": "HSE06 supercell at one k-point, with the atoms relaxed from where r²SCAN left them after a search in PBEsol, and corrected for its size, with r²SCAN's changes of energy in a larger supercell of 128 atoms", "program": "VASP 6.6.1, with our DFT code for the band gap and the permittivities, and pydefect 0.10.1 for the correction", "known_error": "This sort of defect wasn't checked systematically, but donors' levels deeper than 0.1 eV were 0.3 eV from measured ones on average, and anion vacancies' 0.5 eV; those tests had no larger supercell and no relaxation in the hybrid."}, "notes": ["Charges from +2 to 0 were calculated, in a supercell of 54 atoms whose images lie 12.0 Å apart. There, at one mean-value k-point, away from Γ, VASP relaxed nine defect structures with PBEsol, and then, with r²SCAN, the best at each charge that the defect held. A relaxation stops, often at its first step in the second functional, once it is predicted to gain under 4 meV more in the first or 8 meV in the second, and that gain is counted. One that runs out of steps may have up to 50 meV left. The size correction (after Kumagai and Oba) uses a static permittivity of 9.5.", "Each charge's spin was chosen in PBEsol, at a k-point that splits degenerate levels, so a higher one may be the true one. Only the nearest neighbours are listed, so longer bonds may be left out.", "The remaining notes are on the crystal's structure and ground state.", "The gap in r²SCAN is typically 20 to 30% too narrow, by our tests."], "caution": "Some of these results are doubtful; see the notes after them.", "structure": {"cell": {"a": 5.666}, "sites": [["Zn", "4a", 0, 0, 0], ["Se", "4c", 0.25, 0.25, 0.25]], "relaxed_in": "r²SCAN", "starting_structure": "a measured one from the Crystallography Open Database"}, "values": {"host_band_gap_eV": 2.42, "stable_charges": [2, 0], "further_charges_may_be_stable": true, "transition_levels": [{"charges": "+2/0", "above_valence_band_eV": 2.11, "below_conduction_band_eV": 0.31}]}, "ground_state": {"method": "r²SCAN", "program": "our DFT code", "energy_above_hull_meV_per_atom": 0, "magnetic_order": "none"}, "notes_on_the_results": {"notes": ["VASP then relaxed the perfect cell and three of the defect's structures in HSE06, on the same lattice. The perfect cell's atoms hardly moved. The valence-band top is the perfect cell's highest level, moved by r²SCAN's step from its k-point to the true top, and the gap of 2.4 eV is HSE06's by our DFT code.", "With r²SCAN, VASP also relaxed the states that are stable or nearly so in a larger supercell, of 128 atoms whose images lie 16.0 Å apart, and corrected them likewise. That changed their energies by −0.06 eV at +2, −0.01 eV at +1 and −0.04 eV at 0. HSE06 wasn't run in that cell, and its energies at those charges are given the same changes.", "As the Fermi level rises through the gap, the defect's charge goes from +2 to 0. (+2/0) lies 2.11 eV above the valence-band top and 0.31 eV below the conduction-band bottom. It takes more than one electron at once, but there the charge +1 lies 0.04 eV higher, so near that a negative U isn't shown. No negative state was found to be stable in the gap.", "Counting from the valence-band top, the study from r²SCAN's energies, in the same gap, has (+2/0) at 1.92 eV.", "At a charge of +2, it has 4 Se at 2.46 Å and 5 Zn at 2.96 to 2.99 Å. At a charge of 0, it has 4 Zn at 2.51 to 2.55 Å and 6 Se at 2.83 to 3.04 Å.", "The defect's own relaxation in HSE06 gained 0.01 eV at +2, 0.01 eV at +1 and 0.01 eV at 0.", "The following capture's numbers are only for information, and aren't settled, since one of its two states isn't counted as stable. At a charge of 0 the defect can capture a hole from the valence-band top, which frees 2.07 eV. The atoms then move, by 2.5 amu^½ Å in mass-weighted distance, and give 0.32 eV to phonons, so the emission peaks at 1.75 eV. Of that relaxation, 0.09 eV is the correction for the cell's size, mostly for the ions' polarisation beyond it. The motion and its forces are only those within the cell. By the forces that set off that motion, the phonons' mean energy is 24 meV, and so the Huang–Rhys factor is 13. That makes the band 0.21 eV wide at half its height in the cold, and 0.31 eV at 300 K. The two states' parabolas cross 2.4 eV up, which is the classical barrier to capture without light. Any error in HSE06's gap passes into these energies. This capture is at the level (+1/0), 2.07 eV above the valence-band top and 0.34 eV below the conduction-band bottom. That isn't among the levels above, since the state at a charge of +1 misses being stable by 0.04 eV where it comes nearest. In that state, with one unpaired electron and 46% of the atoms' spin on one Zn, it has 4 Zn at 2.61 Å and 6 Se at 2.78 to 2.94 Å.", "No run was made at a negative charge, since the search stops where PBEsol shows no level of the defect's own for more electrons, so such a state isn't ruled out.", "HSE06 often makes so wide a gap too narrow, by a few tenths of an eV or, in the widest, by over 2 eV, so levels may lie further from one edge or both than is given, and one just inside the true gap may be missed."]}, "run_times": {"this_property": ["Our DFT code, r²SCAN single point (2 atoms, 6×6×6 k-mesh): 4 s on 4 vCPUs (Intel Xeon).", "Our DFT code, HSE06 single point (2 atoms, 6×6×6 k-mesh): 4 s on 16 vCPUs (Intel Xeon).", "Our DFT code, r²SCAN single point with band energies (2 atoms, 7×7×7 k-mesh, bands at 4 k-points): 4 s on 4 vCPUs (Intel Xeon).", "Our DFT code, r²SCAN DFPT Γ-point phonons, permittivity and Born charges with their ground state (2 atoms, 7×7×7 k-mesh, 10×10×10 k-mesh for the density and further k-points of its own for the field's response): 21 s on 4 vCPUs (Intel Xeon).", "pydefect, finite-size charge corrections, 14 runs: 2 to 4 s each on 4 vCPUs, summing to 34 s.", "Its runs, timed or not, include those on the perfect crystal, and the semilocal search for the defect's structures."]}}